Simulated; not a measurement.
{"formula": "Ba2MgPuS5", "space_group": "Cmc2_1", "property": "relaxed structure and formation energy", "method": {"name": "r²SCAN+rVV10", "program": "dft", "known_error": "On compounds of Pa to Cm in our tests, with or without rVV10, it missed over 50 measured formation enthalpies by 0.07 to 0.08 eV per atom and 147 volumes by 2.2% on average."}, "notes": ["A learned potential took the relaxation's first steps, and DFT finished it. No distortion of lower symmetry was looked for, except any that an order of spins or orbitals brings, so the crystal may be unstable against one.", "The values with spin–orbit coupling rest on a further run, with no atom moved and the spins started along c. All the others leave it out. With Pa to Cm we haven't tested the coupling's effect on the formation energy against measurement, and it can differ much between functionals and between programs.", "The hull is built from a list of measured and predicted phases of these elements, in the same method. Most of those were relaxed by a learned potential and then loosely by DFT, which in a few left the potential's cell as it was.", "In our tests the cohesive energies of Th to Cm missed by up to 1 eV per atom.", "The density takes Pu's mass number as 244.", "A label such as Ba1 counts that element's sites, in the structure's order.", "Our list of phases has no other structure of this formula, so none was compared.", "A partly filled 5f shell has several states in r²SCAN, and a calculation can end in one that is up to 0.1 eV per atom above the lowest, with another gap and another ranking of the magnetic orders.", "The moments on plutonium are the spins alone, without the orbital moment, which opposes the spin and is usually as large or larger. The real moments on plutonium, and their order, may be quite different, or they may vanish. With five 5f electrons plutonium's real moment is about 1 μB at most, and with six it is zero, so a larger spin here doesn't mean a larger real moment.", "Plutonium has no stable isotope, so this crystal is radioactive.", "With spin–orbit coupling a gap in r²SCAN+rVV10 is usually too narrow, so it needn't be nearer the real one than the gap without.", "r²SCAN+rVV10 can choose the wrong magnetic order, or give one to a crystal that really has none."], "caution": "Some of these results are doubtful; see the notes after them.", "structure": {"cell": {"a": 4.192, "b": 17.63, "c": 12.811}, "sites": [["Ba", "4a", 0, 0.1067, 0], ["Ba", "4a", 0, 0.1281, 0.3756], ["Mg", "4a", 0, 0.4516, 0.2383], ["Pu", "4a", 0, 0.2087, 0.6694], ["S", "4a", 0, 0.0564, 0.6405], ["S", "4a", 0, 0.2852, 0.0336], ["S", "4a", 0, 0.3105, 0.3062], ["S", "4a", 0, 0.3569, 0.6843], ["S", "4a", 0, 0.4964, 0.9087]], "relaxed_in": "r²SCAN+rVV10", "before_relaxation": {"source": "a calculated one from the Alexandria database", "space_group": "Cmc2_1", "cell": {"a": 4.21, "b": 17.85, "c": 12.991}, "sites": [["Ba", "4a", 0, 0.1067, 0], ["Ba", "4a", 0, 0.1279, 0.3724], ["Mg", "4a", 0, 0.4485, 0.2364], ["Pu", "4a", 0, 0.2085, 0.6668], ["S", "4a", 0, 0.0583, 0.6387], ["S", "4a", 0, 0.2855, 0.0338], ["S", "4a", 0, 0.3092, 0.3014], ["S", "4a", 0, 0.3557, 0.6821], ["S", "4a", 0, 0.4976, 0.9044]]}}, "values": {"formation_energy_eV_per_atom": -2.084, "energy_above_hull_meV_per_atom": 18, "cohesive_energy_eV_per_atom": 4.9, "band_gap_eV": 0.65, "gap_is_direct": false, "least_direct_gap_eV": 0.89, "density_g_per_cm3": 4.93, "volume_Å3_per_atom": 26.3, "magnetic_order": "ferromagnetic", "kind_of_order_is_decided_in_this_method": false, "net_moment_μB_per_formula_unit": 4.0, "formation_energy_with_spin_orbit_eV_per_atom": -2.094, "band_gap_with_spin_orbit_eV": 0.48, "dimensions_of_bonding": 3, "is_polar": true, "nearest_neighbours_Å": {"Mg–S": 2.37, "Pu–S": 2.62, "Ba–S": 3.07}, "neighbours": {"Ba1 and Ba2": "8 S at 3.07 to 3.62 Å", "Mg": "4 S (1 at 2.37, 2 at 2.45 and 1 at 2.64 Å) [MgS₄, with angles of 93, 97, 118 and 120°]", "Pu": "6 S at 2.62 to 2.75 Å [PuS₆ octahedron, angles 80 to 101°]", "S1": "2 Mg at 2.45 Å (118° apart), 1 Pu at 2.71 Å and 2 Ba at 3.39 and 3.62 Å", "S2": "2 Pu at 2.73 Å (101° apart) and 3 Ba (1 at 3.18 and 2 at 3.29 Å)", "S3": "1 Mg at 2.64 Å, 2 Pu at 2.75 Å and 3 Ba (1 at 3.34 and 2 at 3.56 Å)", "S4": "1 Pu at 2.62 Å and 4 Ba (2 at 3.22 and 2 at 3.24 Å)", "S5": "1 Mg at 2.37 Å and 4 Ba (2 at 3.07 and 2 at 3.09 Å)"}, "shortest_distances_of_other_pairs_Å": {"Mg–Pu": 3.63}, "lowest_mixture_of_other_formulas": [{"formula": "Ba4PuS6", "space_group": "R-3c", "share_of_atoms": 0.524, "formation_energy_eV_per_atom": -2.31, "structure_is_by_analogy": true}, {"formula": "BaPu2S5", "space_group": "P2_1/c", "share_of_atoms": 0.254, "formation_energy_eV_per_atom": -2.024, "structure_is_by_analogy": true}, {"formula": "MgS", "space_group": "Fm-3m", "share_of_atoms": 0.222, "formation_energy_eV_per_atom": -1.699, "structure_is_from": "the Materials Project"}], "energy_above_that_mixture_meV_per_atom": 18}, "notes_on_the_results": {"notes": ["Through its 8 S, Ba1 shares faces with 3 Ba, edges with 3 Ba, 2 Mg and 3 Pu, and corners with 4 Ba, 2 Mg and 3 Pu. Through its 8 S, Ba2 shares faces with 3 Ba and 1 Pu, edges with 3 Ba and 2 Pu, and corners with 4 Ba, 5 Mg and 2 Pu. Through its 4 S, Mg shares edges with 2 Ba and 2 Pu, and corners with 7 Ba and 2 Mg (Mg–S–Mg 118°). Through its 6 S, Pu shares a face with 1 Ba, edges with 5 Ba, 2 Mg and 2 Pu, and corners with 5 Ba.", "The formation energy is relative to bcc Ba, hcp Mg, distorted δ-Pu (not its usual form, antiferromagnetic in r²SCAN+rVV10, unlike the real metal) and orthorhombic S₈.", "The magnetic order is undecided, since the lowest states are too close to rank with confidence.", "The gap depends on the order: in r²SCAN+rVV10 and on the same k-points, another state, with opposed spins and no net moment, has a gap that is 0.07 eV wider.", "The band gap is indirect, from Γ to the zone-boundary point k = (0.5, 0.5, 0). Both edges of the gap belong to the majority spin. The least direct gap within one spin lies at the zone-boundary point k = (0.5, 0.5, 0). r²SCAN puts the filled 5f levels of plutonium too high and the empty ones too low, so the real gap may be much wider than r²SCAN's. Here k is in the reciprocal axes of the conventional cell."]}, "run_times": {"relaxation_and_ground_state": ["The learned potential PET-OMat, first guess at the structure, which DFT may not use (18 atoms): 10 s on 4 vCPUs (Intel Xeon).", "r²SCAN+rVV10 single point, 2 runs (18 atoms, 24 k-points, spin-polarised): 85 s (light settings) and 2.5 min on 4 vCPUs (Intel Xeon).", "r²SCAN+rVV10 single point, 12 runs (spin-polarised): from 27 s (18 atoms, 24 k-points, light settings) to 7.2 min (72 atoms, 12 k-points, light settings) on 16 vCPUs, summing to 24 min.", "r²SCAN+rVV10 relaxation (18 atoms, 81 k-points, spin-polarised, 8 steps): 4.7 min on 16 vCPUs (AMD EPYC).", "r²SCAN+rVV10 single point with band energies, 3 runs (18 atoms, spin-polarised): from 49 s (24 k-points, bands at 15 k-points) to 2.2 min (120 k-points, bands at 70 k-points) on 16 vCPUs (Intel Xeon), summing to 4.8 min.", "r²SCAN+rVV10+SOC single point with band energies, 2 runs (18 atoms, 24 k-points): 3.5 min (bands at 15 k-points) and 27 min (with a search for the band edges over many further k-points) on 16 vCPUs.", "Together these used 17 vCPU-hours."]}}